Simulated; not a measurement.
{"series": "Loss of thd from M(thd)3 as a radical, in the gas", "what_changes": "the central atom, M", "about": "These values are gathered from the members' own records, and the series may have further members that aren't given here. A pair of members is compared in the methods that have both. The methods disagree on it if two put it in opposite orders, each by more than any stated margin, and it's otherwise too close to tell if one is within that margin. Signs are counted likewise. A percentage is null where the mean size is within the margin. Agreement between methods doesn't show that they're right.", "quantities": [{"quantity": "the reaction's enthalpy at 298 K, in kJ/mol", "methods_and_checks": [{"for": ["Sc(thd)3", "Y(thd)3", "La(thd)3", "Cr(thd)3", "Mo(thd)3", "Fe(thd)3", "Ru(thd)3", "Co(thd)3", "Rh(thd)3", "Ir(thd)3"], "about": "Single points, in Gaussian bases, on PBE0-D3(BJ) structures, with shared vibrational and spin–orbit terms. CCSD(T) is in a triple-zeta basis, with MP2's correction to quadruple zeta. A member may never have been made. The check that follows covers only the members that are marked as within it. On 30 measured transition metals' bond enthalpies (nearly all to F, Cl or methyl, and none of them to Zr or Hf), ωB97M-V is off by a mean of 18 kJ/mol (4.8%), and passes the marks that were set beforehand."}, {"for": ["Al(thd)3", "Ga(thd)3", "In(thd)3"], "about": "Single points, in Gaussian bases, on PBE0-D3(BJ) structures, with shared vibrational and spin–orbit terms. CCSD(T) is in a triple-zeta basis, with MP2's correction to quadruple zeta. A member may never have been made. The check that follows covers only the members that are marked as within it. On 36 measured main-group bond enthalpies (nearly all to H, halogens or alkyls, and none of them to Ga or In), ωB97M-V is off by a mean of 10 kJ/mol (3.1%), and passes the marks that were set beforehand."}], "members": [{"member": "Sc(thd)3", "note": "Without the double hybrid the functionals' values of the reaction energy still span 79 kJ/mol, and no CCSD(T) decides between them.", "ωB97M-V": 528.3, "PBE0-D3(BJ)": 467.0, "r²SCAN-D4": 448.9, "ωB97M(2)": 524.9}, {"member": "Y(thd)3", "note": "Without the double hybrid the functionals' values of the reaction energy still span 77 kJ/mol, and no CCSD(T) decides between them. The DFT code warned of Y(thd)2 in ωB97M-V (changed spin), so that method's value is less sure. The DFT code warned of Y(thd)2 in ωB97M(2) (changed spin), so that method's value is less sure. The DFT code warned of Y(thd)2 in r²SCAN-D4 (changed spin), so that method's value is less sure.", "ωB97M-V": 563.8, "PBE0-D3(BJ)": 505.5, "r²SCAN-D4": 487.0, "ωB97M(2)": 560.9}, {"member": "La(thd)3", "note": "Without the double hybrid the functionals' values of the reaction energy still span 47 kJ/mol, and no CCSD(T) decides between them.", "ωB97M-V": 522.4, "PBE0-D3(BJ)": 491.6, "r²SCAN-D4": 475.7, "ωB97M(2)": 528.6}, {"member": "Cr(thd)3", "ωB97M-V": 350.0, "PBE0-D3(BJ)": 339.2, "r²SCAN-D4": 373.5, "ωB97M(2)": 365.9}, {"member": "Mo(thd)3", "ωB97M-V": 429.1, "PBE0-D3(BJ)": 411.0, "r²SCAN-D4": 427.7, "ωB97M(2)": 437.2}, {"member": "Fe(thd)3", "note": "The methods disagree on the spin of Fe(thd)3: the doublet is lower in ωB97M(2). Every value is for the sextet. ", "ωB97M-V": 243.4, "PBE0-D3(BJ)": 236.0, "r²SCAN-D4": 265.2, "ωB97M(2)": 245.7}, {"member": "Ru(thd)3", "ωB97M-V": 347.4, "PBE0-D3(BJ)": 331.1, "r²SCAN-D4": 345.8, "ωB97M(2)": 373.7}, {"member": "Co(thd)3", "note": "Without the double hybrid the functionals' values of the reaction energy still span 90 kJ/mol, and no CCSD(T) decides between them.", "ωB97M-V": 222.1, "PBE0-D3(BJ)": 192.7, "r²SCAN-D4": 282.6, "ωB97M(2)": 298.0}, {"member": "Rh(thd)3", "ωB97M-V": 307.3, "PBE0-D3(BJ)": 303.0, "r²SCAN-D4": 326.5, "ωB97M(2)": 335.6}, {"member": "Ir(thd)3", "ωB97M-V": 340.5, "PBE0-D3(BJ)": 330.5, "r²SCAN-D4": 334.9, "ωB97M(2)": 357.1}, {"member": "Al(thd)3", "note": "The DFT code warned of Al(thd)2 in ωB97M-V (changed spin), so that method's value is less sure. The DFT code warned of Al(thd)2 in ωB97M(2) (changed spin), so that method's value is less sure. The DFT code warned of Al(thd)2 in r²SCAN-D4 (changed spin), so that method's value is less sure.", "ωB97M-V": 503.2, "PBE0-D3(BJ)": 442.4, "r²SCAN-D4": 427.2, "ωB97M(2)": 499.1}, {"member": "Ga(thd)3", "ωB97M-V": 445.3, "PBE0-D3(BJ)": 411.4, "r²SCAN-D4": 407.7, "ωB97M(2)": 445.4}, {"member": "In(thd)3", "ωB97M-V": 397.0, "PBE0-D3(BJ)": 376.9, "r²SCAN-D4": 378.4, "ωB97M(2)": 399.4}], "agreement": {"margin": 4.0, "all methods": {"on_each_member's_sign": {"agree": 13, "disagree": 0}, "on_each_pair's_order": {"agree": 72, "disagree": 4, "too_close_to_tell": 2}}, "PBE0-D3(BJ) against ωB97M-V": {"on_each_member's_sign": {"agree": 13, "disagree": 0}, "on_each_pair's_order": {"agree": 74, "disagree": 1, "too_close_to_tell": 3}, "mean_difference": -27.8, "mean_absolute_difference_as_percent_of_the_mean_size": 7.0, "mean_absolute_difference_in_changes_between_members_as_percent_of_their_mean_size": 17.9}, "r²SCAN-D4 against ωB97M-V": {"on_each_member's_sign": {"agree": 13, "disagree": 0}, "on_each_pair's_order": {"agree": 73, "disagree": 3, "too_close_to_tell": 2}, "mean_difference": -16.8, "mean_absolute_difference_as_percent_of_the_mean_size": 9.0, "mean_absolute_difference_in_changes_between_members_as_percent_of_their_mean_size": 39.6}, "ωB97M(2) against ωB97M-V": {"on_each_member's_sign": {"agree": 13, "disagree": 0}, "on_each_pair's_order": {"agree": 75, "disagree": 1, "too_close_to_tell": 2}, "mean_difference": 13.2, "mean_absolute_difference_as_percent_of_the_mean_size": 3.7, "mean_absolute_difference_in_changes_between_members_as_percent_of_their_mean_size": 16.4}}}]}